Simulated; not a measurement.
{"formula": "Hg0.733Ru0.267S", "space_group": "F-43m", "property": "random alloy", "of": {"alloy": "Hg1-xRuxS", "x": 0.267}, "method": {"name": "r²SCAN+rVV10 on a special quasirandom cell of 60 atoms, at 0 K and without the entropy of mixing; the gap is HSE06's without spin–orbit coupling, from that cell's highest filled level to its lowest empty one", "program": "The DFT code, and icet 4.0 for the arrangement", "known_error": "We have no test on such alloys, and in our tests on eight alloys of two metals, the mixing energy missed the measured or fitted one by 17 meV per atom on average, and by 48 in Cu–Au."}, "notes": ["Spin–orbit coupling is left out, which may narrow the gap.", "The distances are means over each shared site's 4 nearest atoms in the structure that is given, and leave out any bond that the cell has formed since.", "The formation energy is relative to solid Hg, hcp Ru and orthorhombic S₈."], "caution": "Some of these results are doubtful; see the notes after them.", "values": {"band_gap_eV": null, "mixing_energy_meV_per_atom": 97.1, "interaction_parameter_eV_per_shared_site": 0.993, "formation_energy_eV_per_atom": -0.112, "net_spin_moment_μB_per_atom": 0.0, "density_g_per_cm3": 7.59, "volume_Å3_per_atom": 22.54, "volume_above_vegards_law_percent": -2.5, "mean_lengths_of_the_given_structures_bonds_Å": {"Hg–S": 2.63, "Ru–S": 2.27}}, "structure": {"cell": {"a": 5.65}, "sites": [[{"Hg": 0.733, "Ru": 0.267}, "4a", 0, 0, 0], ["S", "4c", 0.25, 0.25, 0.25]], "relaxed_in": "r²SCAN+rVV10", "starting_structure": "one between the relaxed HgS and RuS, both begun in the structure of HgS, which is a measured one from the Crystallography Open Database"}, "ground_state": {"method": "r²SCAN+rVV10", "program": "dft", "energy_above_hull_meV_per_atom": 296}, "notes_on_the_results": {"notes": ["Those differ slightly, which adds to the error of any difference between the runs, and can by itself fail a check.", "The cell didn't keep the structure that is given, since its atoms moved up to 1.1 Å from their sites, so its values are those of a distorted form.", "Its gap in HSE06 has no value. It could not be settled whether the bands cross in HSE06.", "By a learned potential, RuS would distort in this structure and gain 105 meV per atom. Its energy and volume leave that out, while the alloy's cell was free to distort, so the mixing energy may be too low, and the departure from Vegard's law may be the distortion's.", "Among measured and predicted phases the hull is of HgS (P3_221), RuS2 (Pa-3) and Hg, and lies 199 meV per atom below the end members in this structure, from which the mixing energy is taken.", "The mixing energy takes the end members on the cell's own k-points, and would be 97.0 meV per atom with them on their usual meshes. In our tests on small cells of metals, the k-points left errors of up to 4 meV per atom in the mixing energy.", "Neither end member was found to have moments, and the cell was started with parallel spins on Ru. Another cell, which was started without spin, gave a mixing energy of 97.1 meV per atom, at x = 0.267. No other start was tried, so a lower state may exist.", "The cell ended with next to no moment.", "The structure is the supercell's average, in HgS's symmetry, and the atoms lie up to 1.14 Å from its sites. A learned potential took the relaxation's first steps, and DFT finished it."]}, "run_times": {"this_property": ["r²SCAN+rVV10 single point, 4 runs (2 atoms): from 3 s (6×6×6 k-mesh, spin-polarised) to 6 s (1,024 k-points, spin-polarised, light settings) on 4 vCPUs (AMD EPYC), summing to 18 s.", "r²SCAN+rVV10 relaxation, 2 runs (2 atoms, 4 steps): 6 s (16×16×16 k-mesh) and 7 s (12×12×12 k-mesh) on 4 vCPUs (AMD EPYC).", "r²SCAN+rVV10 single point with band energies, 3 runs (2 atoms, 1,024 k-points): from 5 s (bands at 145 k-points) to 5 s (bands at 2 k-points) on 4 vCPUs (AMD EPYC), summing to 15 s.", "r²SCAN+rVV10 single point with density of states (2 atoms, 14×14×14 k-mesh): 4 s on 4 vCPUs (AMD EPYC).", "r²SCAN+rVV10+SOC single point with density of states (2 atoms, 14×14×14 k-mesh): 7 s on 16 vCPUs (AMD EPYC).", "r²SCAN+rVV10+SOC single point with band energies, 2 runs (2 atoms, 14×14×14 k-mesh): 7 s (with a search for the band edges over many further k-points) and 8 s (bands at 7 k-points) on 4 vCPUs (AMD EPYC).", "The learned potential PET-MAD, first guess at the structure, which DFT may not use (2 atoms): 12 s on 4 vCPUs (Intel Xeon).", "r²SCAN+rVV10 single point, 10 runs: from 4 s (2 atoms, 12×12×12 k-mesh, light settings) to 27 s (2 atoms, 2,400 k-points) on 4 vCPUs (AMD EPYC), summing to 1.8 min.", "r²SCAN+rVV10 single point, 3 runs: from 12 s (2 atoms, 2,400 k-points) to 3.8 min (60 atoms, 80 k-points) on 16 vCPUs (AMD EPYC), summing to 6.9 min.", "r²SCAN+rVV10 relaxation, 5 runs (2 atoms, spin-polarised): from 6 s (1,024 k-points, 2 steps) to 17 s (14×14×14 k-mesh, 4 steps) on 4 vCPUs (AMD EPYC), summing to 59 s.", "r²SCAN+rVV10 relaxation, 5 runs: from 5 s (2 atoms, 18×18×18 k-mesh, spin-polarised, 4 steps) to 5.7 min (60 atoms, 36 k-points, spin-polarised, 2 steps) on 16 vCPUs (AMD EPYC), summing to 12 min.", "r²SCAN+rVV10 single point (2 atoms, 5×5×5 k-mesh, spin-polarised): 11 s on 4 vCPUs (AMD EPYC).", "r²SCAN+rVV10 single point with band energies (2 atoms, 11×11×11 k-mesh, bands at 199 k-points): 7 s on 4 vCPUs (AMD EPYC).", "r²SCAN+rVV10 single point with band energies, 3 runs (60 atoms, 48 k-points): from 2.5 min (bands at 45 k-points) to 5.0 min (bands at 124 k-points) on 16 vCPUs (AMD EPYC), summing to 12 min.", "The learned potential PET-OMat, relaxations of the shaken end members, with the choice of their supercell (60 atoms): 36 s on 4 vCPUs (Intel Xeon).", "icet and the learned potential PET-OMat, search for a special quasirandom structure, and its relaxation to start DFT from (60 atoms): 56 s on 4 vCPUs (Intel Xeon).", "r²SCAN+rVV10 relaxation, unconverged, 6 runs (60 atoms, 36 k-points, 6 steps): from 4.1 min to 13 min (spin-polarised) on 16 vCPUs (AMD EPYC), summing to 51 min.", "HSE06 single point with band energies, 2 runs (60 atoms, 8 k-points): 3.9 min (bands at 3 k-points) and 6.9 min (bands at 7 k-points) on 32 vCPUs (AMD EPYC).", "HSE06 single point (60 atoms, 8 k-points): 2.0 min on 32 vCPUs (AMD EPYC).", "Together these used 29 vCPU-hours.", "Of these, the runs added for a random alloy's supercell (methods run: r²SCAN+rVV10, a learned potential, HSE06) used 29 vCPU-hours.", "A calculation may also rest on runs that weren't added for it.", "Its runs, timed or not, include those on its pure end members."]}}